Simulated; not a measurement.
{"formula": "MoTeSe", "space_group": "R3m", "property": "band gap", "method": {"name": "HSE06, without phonons or spin–orbit coupling, but for the values that name the coupling", "program": "dft", "known_error": "In our tests on 150 semiconductors to which it gave 1 to 4 eV, HSE06 missed the measured gap by 0.3 eV on average, and was up to about 1 eV too narrow in ionic ones."}, "notes": ["HSE06's band edges were sought on its k-mesh, at points where the ground state's bands lie at or near their edges, and where its own levels pointed to a narrower gap. So a place that symmetry doesn't fix is usually taken from those bands, and is only rough.", "The change that spin–orbit coupling makes to the gap is from HSE06 made self-consistent with it.", "Coordinates of k are in the reciprocal axes of the conventional cell."], "values": {"band_gap_eV": 1.17, "gap_type": "indirect", "valence_top_at": "zone-boundary point k = (0, 0, 1.5)", "conduction_bottom_at": "near k = (0.2, 0.2, 0)", "least_direct_gap_eV": 1.7, "least_direct_gap_at": "near k = (0.33, 0.33, 0.56)", "band_gap_with_spin_orbit_eV": 1.14, "least_direct_gap_with_spin_orbit_eV": 1.51}, "structure": {"cell": {"a": 3.426, "c": 20.349}, "sites": [["Mo", "3a", 0, 0, 0], ["Te", "3a", 0, 0, 0.4245], ["Se", "3a", 0, 0, 0.2547]], "relaxed_in": "r²SCAN+rVV10", "starting_structure": "a calculated one from the Open Quantum Materials Database"}, "ground_state": {"method": "r²SCAN+rVV10", "program": "dft", "energy_above_hull_meV_per_atom": 25, "band_gap_eV": 0.83, "band_gap_with_spin_orbit_eV": 0.81, "magnetic_order": "none"}, "run_times": {"this_property": ["HSE06 single point with band energies, 2 runs (3 atoms): 7 s (50 k-points, bands at 1 k-point) and 19 s (256 k-points, bands at 4 k-points) on 16 vCPUs (AMD EPYC).", "HSE06 single point (3 atoms, 256 k-points): 18 s on 16 vCPUs (AMD EPYC).", "HSE06+SOC single point with band energies (3 atoms, 50 k-points, bands at 1 k-point): 33 s on 16 vCPUs (AMD EPYC).", "Together these used 21 vCPU-minutes."]}}